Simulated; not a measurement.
{"formula": "YbAgGe", "space_group": "P-62m", "property": "the elastic constants, and the bulk, shear and Young's moduli", "method": {"name": "small strains, starting from the crystal as relaxed in r²SCAN", "program": "our DFT code", "run_in": "r²SCAN", "as_run": ["Our DFT code strained the relaxed crystal, in r²SCAN."], "in_general": "The cell is strained slightly along each independent direction, its atoms are relaxed, and the elastic constants are read from the stresses, in the ground state's own method and magnetic order. The moduli are Hill's means for a dense polycrystal at 0 K. They say how a perfect crystal gives at first, and nothing of when it yields or breaks. Our DFT code, VASP or ABINIT gives the forces and stresses, and our own scripts fit the constants to them. Outside our DFT code they also relax the atoms, and they correct VASP's stress for its cutoff."}, "notes": ["Our DFT code strained the relaxed crystal, in r²SCAN."], "caution": "Some of these results are doubtful; see the notes after them.", "structure": {"cell": {"a": 7.108, "c": 4.239}, "sites": [["Yb", "3f", 0.4215, 0, 0], ["Ag", "3g", 0.7535, 0, 0.5], ["Ge", "1a", 0, 0, 0], ["Ge", "2d", "1/3", "2/3", 0.5]], "relaxed_in": "r²SCAN", "starting_structure": "a measured one from the Crystallography Open Database"}, "values": {"bulk_modulus_in_GPa": null, "shear_modulus_in_GPa": null, "Young's_modulus_in_GPa": null}, "notes_on_the_results": {"notes": ["Stiffness: no reliable result. A strained cell lies 0.7 meV per atom higher than it would if its stress were linear in the strain, so the stresses give no reliable elastic constants. That can happen where a strain lets an open shell's orbitals or spins settle into another state, or where the crystal is near an instability.", "A linear fit to the stresses all the same gives, in GPa, C₁₁ = 111, C₁₂ = 47.7, C₁₃ = 65.2, C₃₃ = 105, C₄₄ = 53.0 (atoms relaxed under strains of about 2%, x along a and y in the plane of a and b). Hill's mean of those gives a bulk modulus of 75.7 GPa and a shear modulus of 34.6 GPa. These numbers may be far off, and don't count as results."]}, "run_times": {"this_calculation": ["Our DFT code, r²SCAN relaxation in a fixed cell for the elastic constants, 7 runs (9 atoms, 1,600 k-points, spin-polarised): from 7.7 min to 62 min (both of those: 4 steps) on 16 vCPUs, summing to 2.5 h.", "Our DFT code, r²SCAN relaxation in a fixed cell for the elastic constants, with its SCF unconverged, 2 runs (9 atoms, 1,600 k-points, spin-polarised): 26 to 63 min each on 16 vCPUs (Intel Xeon).", "Together these used 64 vCPU-hours."]}}